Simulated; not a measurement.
{"formula": "NiPt5", "space_group": "Cmmm", "property": "a calculation that gave no result", "of": {"calculation": "the Raman spectrum"}, "method": {"name": "the Raman spectrum, for the crystal as relaxed in r²SCAN", "program": "dft"}, "notes": ["The remaining notes are on the crystal's structure and ground state.", "r²SCAN can give a metal moments that are too large, or that the real one lacks, and can choose the wrong order."], "caution": "The crystal's structure or ground state is in some doubt; see the notes after the results.", "structure": {"cell": {"a": 3.875, "b": 11.663, "c": 3.906}, "sites": [["Ni", "2a", 0, 0, 0], ["Pt", "2c", 0.5, 0, 0.5], ["Pt", "4i", 0, 0.3403, 0], ["Pt", "4j", 0, 0.1653, 0.5]], "relaxed_in": "r²SCAN", "starting_structure": "a calculated one from the Alexandria database"}, "ground_state": {"method": "r²SCAN", "program": "dft", "energy_above_hull_meV_per_atom": 0, "magnetic_order": "ferromagnetic", "kind_of_order_is_decided_in_this_method": false}, "notes_on_the_results": {"notes": ["The electrons settled in another state.", "The remaining notes are on the crystal's structure and ground state.", "A distortion to a lower symmetry strains the crystal by up to 0.3% and shifts atoms by up to 0.02 Å, which is averaged out in the structure that is given.", "Spin–orbit coupling takes the ground state's density of states at the Fermi level from 1.03 to 1.34 per eV per atom. So large a change may come from a sharp peak, and is then unreliable."]}, "run_times": {"this_calculation": ["r²SCAN finite-difference Γ-point phonons with their ground state (6 atoms, 972 k-points, spin-polarised): 28 min on 16 vCPUs (Intel Xeon)."]}}